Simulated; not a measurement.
{"formula": "Sr4NiRuO8", "space_group": "Cmmm", "property": "plasma frequency and Fermi velocity", "method": {"name": "r²SCAN+U (U = 2.4 eV on Ni)", "program": "The DFT code and BoltzTraP2 26.3.1", "known_error": "In our tests on 28 metals, its plasma frequencies missed the measured ones by 13% in the median and were mostly too high, most of all in the magnets Fe and FeSn, at 1.7 and 2.6 times the measured."}, "notes": ["BoltzTraP2 interpolated the bands from 9270 irreducible k-points. The sums over the Fermi surface are at 300 K, without spin–orbit coupling. The plasma frequency is Drude's, unscreened. All electrons are taken to have one mean free path λ, which isn't calculated. Correlations that make electrons heavier are left out.", "These figures depend on the U, and this method can leave a real Mott insulator metallic.", "These are the figures of the magnetic order that is given, and can change much with that order.", "The remaining notes are on the crystal's structure and ground state.", "r²SCAN+U can choose the wrong magnetic order, or give one to a crystal that really has none."], "caution": "Some of these results are doubtful; see the notes after them.", "values": {"plasma_frequency_eV": 0.6, "rms_fermi_velocity_1e5_m_per_s": 1.56, "resistivity_times_mean_free_path_1e-16_ohm_m2": 267, "lowest_plasma_frequency_eV": 0.14, "highest_plasma_frequency_eV": 0.78, "resistivity_times_mean_free_path_along_best_axis_1e-16_ohm_m2": 168, "resistivity_times_mean_free_path_along_worst_axis_1e-16_ohm_m2": null, "spin_polarisation_of_current_percent": 100}, "structure": {"cell": {"a": 5.511, "b": 12.396, "c": 5.506}, "sites": [["Sr", "4i", 0, 0.3558, 0], ["Sr", "4j", 0, 0.1418, 0.5], ["Ni", "2a", 0, 0, 0], ["Ru", "2c", 0.5, 0, 0.5], ["O", "4i", 0, 0.1565, 0], ["O", "4j", 0, 0.3394, 0.5], ["O", "8o", 0.2535, 0, 0.2527]], "relaxed_in": "r²SCAN+U (U = 2.4 eV on Ni)", "starting_structure": "a calculated one, made by putting other elements into a structure from the Materials Project or the Crystallography Open Database and relaxing it with the learned potential PET-OMat"}, "ground_state": {"method": "r²SCAN+U", "program": "dft", "energy_above_hull_meV_per_atom": 0, "magnetic_order": "ferromagnetic", "kind_of_order_is_decided_in_this_method": false}, "notes_on_the_results": {"notes": ["The plasma frequency is 0.78 eV along a, 0.68 along c and 0.14 along b, with a root mean square of 0.60.", "The resistivity times λ is 168 × 10⁻¹⁶ Ω m² along a, 206 along c and 2200 along b, with a harmonic mean of 267. A product of over 999 isn't given as a value, since it is only rough, and the k-mesh's noise can make it far too low.", "The mean plasma frequency is 0.60 eV for the majority spin and 0.00 eV for the minority spin, which add in squares. In these sums the two spins have 0.08 and 0.00 states per eV and atom. With one relaxation time, the current's spin polarisation is 100%, in favour of the majority spin.", "A plasma frequency under 0.2 eV may be mostly the k-mesh's noise.", "In this method it has few carriers, whose number rests on a slight overlap of the bands, so these figures are only rough.", "The remaining notes are on the crystal's structure and ground state.", "The magnetic order is undecided, since the lowest states are too close to rank with confidence.", "The crystal comes out as a metal with its U, which suits insulators: a U favours moments, and an order of charges or orbitals that would open a gap can be missed.", "The ground state leaves out spin–orbit coupling, which is strong on Ru, and can change or remove the moments, and with them the order and any gap."]}, "run_times": {"this_property": ["r²SCAN+U single point with band energies, 29 runs (14 atoms, 768 k-points, spin-polarised): from 33 s (bands at 80 k-points) to 69 s (bands at 662 k-points) on 16 vCPUs (AMD EPYC), summing to 24 min.", "BoltzTraP2, band interpolation and Boltzmann transport, 4 runs (14 atoms, 5 bands): from 3 s (80 irreducible k-points) to 9 s (1,269 irreducible k-points) on 4 vCPUs (AMD EPYC), summing to 19 s.", "BoltzTraP2, band interpolation and Boltzmann transport, 2 runs (14 atoms, 5 bands): 36 s (3,367 irreducible k-points) and 6.0 min (9,270 irreducible k-points) on 32 vCPUs.", "Together these used 9.9 vCPU-hours."]}}